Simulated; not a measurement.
{"formula": "RbVO2(IO3)2", "space_group": "P-1", "property": "band gap under pressure", "method": {"name": "r²SCAN, from cells of slightly less and more volume with the shape and atoms relaxed, at 0 K", "program": "dft", "known_error": "In our tests of r²SCAN on nine mostly stiff crystals without moments, the gap's dE/d ln V was on average 1.0 eV from the measured one and its dE/dP 7 meV per GPa, though a soft crystal's error per GPa can be many times that."}, "notes": ["The slopes leave out spin–orbit coupling, which can change them.", "The remaining notes are on the crystal's structure and ground state.", "In a chromate or an alkali metal's vanadate, the gap in r²SCAN can be too wide, as four were by 15 to 23% in our tests."], "caution": "Some of these results are doubtful; see the notes after them.", "structure": {"cell": {"a": 5.257, "b": 8.072, "c": 9.783, "alpha": 71.81, "beta": 91.01, "gamma": 88.88}, "sites": [["Rb", "2i", 0.2375, 0.3059, 0.4163], ["V", "2i", 0.2641, 0.8658, 0.8025], ["I", "2i", 0.1781, 0.3523, 0.9413], ["I", "2i", 0.2439, 0.8685, 0.2673], ["O", "2i", 0.0131, 0.0289, 0.6595], ["O", "2i", 0.0688, 0.1745, 0.1006], ["O", "2i", 0.1279, 0.5369, 0.1133], ["O", "2i", 0.1774, 0.2353, 0.8097], ["O", "2i", 0.2782, 0.6718, 0.4137], ["O", "2i", 0.304, 0.684, 0.7661], ["O", "2i", 0.424, 0.85, 0.9509], ["O", "2i", 0.5016, 0.0103, 0.671]], "relaxed_in": "r²SCAN", "starting_structure": "a measured one from the Crystallography Open Database"}, "values": {"gap_slope_with_pressure_meV_per_GPa": -42.3, "gap_slope_with_log_volume_eV": 0.94, "least_direct_gap_slope_with_log_volume_eV": 0.87, "hydrostatic_bulk_modulus_GPa": 22.2}, "ground_state": {"method": "r²SCAN", "program": "dft", "energy_above_hull_meV_per_atom": 0, "band_gap_eV": 3.1, "band_gap_with_spin_orbit_eV": 3.09, "magnetic_order": "none"}, "notes_on_the_results": {"notes": ["With 2% less and more volume (steps of 0.02 in ln V), and the shape and atoms relaxed, the pressure changes by +0.48 and −0.41 GPa, which is a bulk modulus of 22.2 GPa. Each 1% of volume changes a by 0.15%, b by 0.41% and c by 0.56%, and the angles too.", "The r²SCAN gap changes by −20 meV when squeezed and by +18 meV when stretched, so dE/d ln V is 0.94 eV and dE/dP is −42.3 meV per GPa.", "The least direct gap changes by −19 meV when squeezed and by +16 meV when stretched, so its dE/d ln V is 0.87 eV and its dE/dP is −39.1 meV per GPa.", "A slope of under 1 eV in the volume is within the method's error, so even its sign is unsure."]}, "run_times": {"this_property": ["r²SCAN relaxation in a fixed cell, 11 runs (24 atoms, 112 k-points): from 20 s (3 steps) to 2.0 min (9 steps) on 16 vCPUs, summing to 10 min.", "r²SCAN single point with band energies, 3 runs (24 atoms, bands at 78 k-points): from 10 s (24 k-points) to 18 s (30 k-points) on 16 vCPUs (AMD EPYC), summing to 39 s.", "Together these used 2.8 vCPU-hours."]}}